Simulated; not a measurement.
{"formula": "CsYbI3", "space_group": "Pnma", "property": "band gap", "method": {"name": "HSE06, without phonons or spin–orbit coupling, but for the values that name the coupling", "program": "dft", "known_error": "In our tests on two compounds of divalent ytterbium, HSE06's gap without spin–orbit coupling was 0.3 and 0.85 eV narrower than the measured one."}, "notes": ["The change that spin–orbit coupling makes to the gap is from HSE06 made self-consistent with it.", "HSE06's band edges weren't searched for again with the coupling, so its gap with that may really be narrower.", "HSE06 puts ytterbium's filled 4f levels too high, so a gap that starts from them is too narrow, and far too narrow with the coupling.", "The remaining notes are on the crystal's structure and ground state.", "r²SCAN binds trivalent Yb too weakly, by about 0.6 eV for each Yb atom beyond its usual error, and divalent YbCl₂ by 0.4, in our tests against measurement.", "r²SCAN puts ytterbium's filled 4f states too high, so the real gap may be much wider than r²SCAN's."], "caution": "The crystal's structure or ground state is in some doubt; see the notes after the results.", "values": {"band_gap_eV": 3.51, "gap_type": "direct", "valence_top_at": "Γ", "conduction_bottom_at": "Γ", "least_direct_gap_eV": 3.51, "band_gap_with_spin_orbit_eV": 2.91, "least_direct_gap_with_spin_orbit_eV": 2.91}, "structure": {"cell": {"a": 8.636, "b": 12.192, "c": 8.382}, "sites": [["Cs", "4c", 0.0601, 0.25, 0.4805], ["Yb", "4a", 0, 0, 0], ["I", "4c", 0.5016, 0.25, 0.5598], ["I", "8d", 0.2021, 0.5296, 0.6998]], "relaxed_in": "r²SCAN+rVV10", "starting_structure": "a calculated one from the Materials Project"}, "ground_state": {"method": "r²SCAN+rVV10", "program": "dft", "energy_above_hull_meV_per_atom": 18, "band_gap_eV": 1.34, "band_gap_with_spin_orbit_eV": 0.77, "magnetic_order": "none"}, "notes_on_the_results": {"notes": ["The remaining notes are on the crystal's structure and ground state.", "The crystal lies 18 meV per atom above another structure of this formula, one from our own calculations in space group Pnma too but with its atoms arranged differently.", "The ground state's band edges weren't searched for again with spin–orbit coupling, so its gap with that may be too wide."]}, "run_times": {"this_property": ["HSE06 single point with band energies (20 atoms, 12 k-points, bands at 6 k-points): 6.6 min on 32 vCPUs (AMD EPYC).", "HSE06 single point (20 atoms, 4 k-points): 1.9 min on 32 vCPUs (AMD EPYC).", "HSE06+SOC single point (20 atoms, 4 k-points): 19 min on 32 vCPUs (AMD EPYC).", "Together these used 15 vCPU-hours."]}}